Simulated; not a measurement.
{"material": "amorphous La₅₅Al₂₅Nb₂₀ oxide", "family": "optical oxide films and glasses", "design": {"base": "La", "second": "Nb", "second_percent": 20, "third": "Al", "third_percent": 25, "fourth": null, "fourth_percent": 0}, "nominal_atomic_percent": {"Al": 9.26, "La": 20.37, "Nb": 7.41, "O": 62.96}, "method": "One cell of this glass, which learned potentials quenched from the melt and DFT then relaxed. One cell's values scatter about the glass's. Springs kept the hot anions from pairing. So fast a quench leaves more disorder than a real glass has, and the composition may really crystallise or unmix. VASP then calculated the cells in r²SCAN+rVV10 at one k-point, without spin. A cell counts as relaxed if no force is over 0.15 eV/Å. A learned potential proposes how the ions follow a strain or a field, and directions in which it slides are pinned. That can leave one cell's modulus a fifth too high. The moduli are Voigt's averages, an upper bound. Neighbours are counted within 1.32 times the cation's usual distance to its three nearest anions, and their means are over the cations. The mean bond length averages each kind of bond's median. The formation energy is from the elements' crystals and molecules, whose runs had their own cutoff and k-meshes, with no correction. The electrons' responses are plain r²SCAN's. The spectrum is of independent electrons on a finer mesh, with the empty bands raised by HSE06's shift. Tauc's line is fitted where α is 30,000 to 200,000 per cm, and no gap is given where it ends well below the cells' lowest transitions. The index is at 633 nm, from ε∞ in a finite field, with that spectrum's dispersion.", "check_against_measurements": {"summary": "Against measurements on dense films and bulk glasses of oxides and oxynitrides, this method's mean error, and its root-mean-square error in a change, were: density 1% low and 5% (45 cases); Young's modulus 18% low and 21% (29 cases); index 1% high and 3% (34 cases); dielectric constant κ 3% low and 37% (76 cases); Tauc gap 13% low and 23% (31 cases, and 1 with no value). Over amorphous materials of all sorts, they were 1% high and 2% for 50 bond lengths, and 1% high and 13% for 53 coordination numbers. No formation energy or thermal conductivity was compared.", "properties": {"density": {"bar": "met", "least_change_taken_as_resolved": "12%"}, "Young's modulus": {"bar": "missed, with an error in a change of 21% (23% among films), against a bar of 11% and 64% for predicting no change", "least_change_taken_as_resolved": "26%"}, "refractive index": {"bar": "missed, with an error in a change of 4.1% among films, against a bar of 3.5% and 19% for predicting no change", "least_change_taken_as_resolved": "7%"}, "dielectric constant κ": {"bar": "missed, with an error in a change of 37% (45% among films), against a bar of 15% and 90% for predicting no change", "least_change_taken_as_resolved": "57%"}, "Tauc gap": {"bar": "missed, with an error in a change of 23%, against a bar of 9% and 39% for predicting no change", "least_change_taken_as_resolved": "26%"}, "mean bond length": {"bar": "missed, with an error in a change of 2.7% among films, against a bar of 2% and 22% for predicting no change", "least_change_taken_as_resolved": "4%"}, "mean coordination number": {"bar": "missed, with an error in a change of 13% (15% among films), against a bar of 10% and 69% for predicting no change", "least_change_taken_as_resolved": "17%"}}}, "known_limit": "In the comparison with measurements, five of nine films with much La or Zr had a calculated κ of 1.6 to 1.8 times the measured one, though two of LaLuO₃ had a third too little. So a rise in κ that comes from adding either may not be real.", "atoms_in_the_cell": {"Al": 9, "La": 20, "Nb": 7, "O": 61}, "density_g_per_cm3": 5.364, "youngs_modulus_gpa": 84.27, "mean_coordination": 6.222, "mean_bond_length_angstrom": 2.287, "formation_energy_ev_per_atom": -3.481, "static_dielectric_constant": 21.261, "refractive_index": 2.002, "tauc_gap_ev": 4.838, "bulk_modulus_gpa": 85.614, "shear_modulus_gpa": 31.539, "electronic_dielectric_constant": 3.88, "hse06_gap_between_levels_at_gamma_ev": 4.387, "failures": [], "structure_from_the_learned_potential": {"cubic_cell_side_angstrom": 11.34, "positions_angstrom": {"Al": [[6.455, 3.995, 4.599], [6.268, 3.301, 9.123], [1.072, 9.506, 2.366], [4.169, 2.254, 4.596], [2.987, 5.957, 1.048], [0.243, 7.198, 1.032], [3.646, 4.809, 3.518], [8.494, 0.475, 0.996], [11.223, 0.129, 0.257]], "La": [[0.511, 3.449, 0.971], [5.986, 3.185, 1.362], [5.797, 6.699, 11.103], [9.468, 4.533, 3.96], [8.081, 2.177, 6.466], [10.499, 0.507, 3.961], [9.504, 8.787, 9.969], [1.217, 2.804, 5.917], [8.644, 8.893, 2.431], [2.382, 9.159, 10.015], [6.424, 0.094, 3.928], [5.449, 7.658, 4.187], [7.992, 9.81, 6.584], [2.296, 10.213, 5.856], [4.665, 1.174, 7.514], [7.582, 6.043, 7.666], [2.683, 0.724, 2.239], [6.182, 10.808, 10.257], [3.386, 4.888, 8.88], [9.109, 2.177, 9.797]], "Nb": [[11.107, 11.266, 8.034], [9.02, 5.481, 0.253], [10.347, 7.681, 5.107], [1.897, 6.572, 5.609], [4.604, 8.013, 7.619], [4.547, 9.257, 1.543], [2.08, 1.713, 9.623]], "O": [[7.872, 3.83, 8.543], [2.505, 2.439, 7.902], [7.656, 4.649, 5.692], [1.469, 10.552, 3.735], [7.38, 5.224, 1.073], [9.276, 7.425, 6.584], [0.382, 0.428, 6.218], [7.44, 3.273, 3.334], [4.644, 1.796, 2.982], [2.521, 9.741, 1.316], [3.254, 1.016, 5.415], [3.711, 0.777, 9.795], [11.108, 10.487, 1.688], [8.433, 11.324, 2.639], [9.196, 6.928, 3.821], [0.857, 2.099, 2.903], [3.582, 6.115, 10.775], [3.939, 7.287, 1.767], [8.218, 6.487, 10.085], [2.758, 6.234, 4.013], [3.583, 7.9, 5.887], [5.322, 5.133, 3.935], [8.325, 10.25, 0.163], [9.984, 4.209, 10.6], [0.162, 1.708, 9.082], [0.886, 8.219, 5.811], [5.454, 6.619, 8.695], [6.6, 1.543, 8.948], [9.783, 7.191, 0.769], [5.698, 2.585, 5.377], [5.039, 3.581, 7.935], [10.886, 10.708, 10.071], [7.332, 1.56, 0.283], [4.433, 9.702, 3.454], [0.603, 8.137, 10.935], [6.303, 8.363, 1.745], [0.125, 5.928, 5.051], [2.933, 7.466, 8.361], [8.563, 0.453, 5.194], [3.023, 3.55, 4.536], [9.327, 0.804, 7.92], [7.166, 9.236, 4.258], [1.413, 1.0, 0.159], [2.086, 5.176, 6.783], [4.668, 8.924, 10.877], [10.002, 1.361, 0.59], [5.105, 11.017, 1.162], [1.684, 10.825, 8.312], [6.222, 0.005, 6.275], [7.512, 9.368, 8.89], [5.705, 4.097, 10.567], [9.998, 9.423, 4.562], [3.577, 4.463, 1.822], [10.051, 4.676, 1.777], [6.195, 7.754, 6.461], [1.241, 5.76, 1.053], [10.276, 2.827, 5.348], [4.494, 9.776, 8.093], [0.379, 7.959, 2.607], [10.316, 9.621, 7.778], [2.22, 3.361, 10.457]]}}, "structure_relaxed_by_dft": {"cubic_cell_side_angstrom": 11.289, "positions_angstrom": {"Al": [[6.459, 3.977, 4.543], [6.269, 3.291, 9.091], [1.067, 9.436, 2.357], [4.166, 2.27, 4.545], [2.94, 5.971, 0.992], [0.2, 7.172, 1.005], [3.578, 4.841, 3.517], [8.427, 0.516, 1.018], [11.146, 0.12, 0.293]], "La": [[0.522, 3.435, 0.943], [5.946, 3.208, 1.363], [5.754, 6.701, 11.028], [9.486, 4.551, 3.96], [8.079, 2.212, 6.439], [10.439, 0.511, 3.962], [9.408, 8.774, 9.933], [1.22, 2.808, 5.915], [8.667, 8.86, 2.474], [2.406, 8.948, 9.939], [6.36, 0.076, 3.916], [5.424, 7.599, 4.083], [7.989, 9.761, 6.54], [2.336, 10.176, 5.812], [4.685, 1.18, 7.456], [7.536, 6.0, 7.648], [2.664, 0.725, 2.254], [6.142, 10.783, 10.205], [3.386, 4.788, 8.826], [9.12, 2.122, 9.768]], "Nb": [[11.056, 11.215, 8.02], [8.968, 5.456, 0.244], [10.357, 7.626, 5.189], [1.982, 6.582, 5.907], [4.639, 7.973, 7.465], [4.52, 9.243, 1.522], [2.106, 1.616, 9.575]], "O": [[7.885, 3.814, 8.541], [2.566, 2.362, 7.868], [7.632, 4.647, 5.658], [1.479, 10.499, 3.701], [7.318, 5.221, 1.054], [9.233, 7.377, 6.64], [0.405, 0.391, 6.219], [7.469, 3.282, 3.289], [4.63, 1.82, 2.924], [2.501, 9.654, 1.272], [3.28, 1.004, 5.345], [3.794, 0.783, 9.758], [11.014, 10.382, 1.689], [8.375, 11.286, 2.649], [9.203, 6.906, 3.87], [0.839, 2.086, 2.879], [3.435, 6.277, 10.636], [3.931, 7.229, 1.781], [8.15, 6.471, 10.031], [2.811, 6.215, 4.272], [3.667, 8.056, 5.749], [5.302, 5.071, 3.851], [8.242, 10.258, 0.156], [9.952, 4.187, 10.549], [0.176, 1.749, 8.985], [0.92, 8.215, 5.918], [5.368, 6.6, 8.626], [6.606, 1.541, 8.886], [9.703, 7.183, 0.752], [5.719, 2.542, 5.307], [5.109, 3.595, 7.834], [10.672, 10.779, 10.04], [7.304, 1.629, 0.28], [4.398, 9.693, 3.415], [0.558, 8.117, 10.844], [6.27, 8.33, 1.711], [0.172, 5.942, 5.178], [2.83, 7.171, 7.854], [8.469, 0.45, 5.185], [3.0, 3.531, 4.499], [9.275, 0.766, 7.86], [7.15, 9.171, 4.219], [1.41, 0.938, 0.148], [1.95, 4.953, 6.83], [4.642, 8.899, 10.811], [9.965, 1.385, 0.669], [5.109, 10.99, 1.154], [1.678, 10.817, 8.461], [6.101, 11.151, 6.239], [7.401, 9.28, 8.841], [5.595, 4.116, 10.481], [10.012, 9.386, 4.599], [3.48, 4.487, 1.805], [10.017, 4.703, 1.765], [6.208, 7.706, 6.394], [1.2, 5.747, 0.99], [10.216, 2.79, 5.326], [4.318, 9.675, 8.065], [0.376, 7.892, 2.586], [10.296, 9.547, 7.785], [2.227, 3.291, 10.411]]}}, "run_times": ["melt and quench on the learned potential PET-MAD-S 1.6 (with VASP's single points, to correct its pressure), 6 runs (97 to 103 atoms): 8,057 to 10,759 s each on 4 vCPUs (AMD EPYC).", "r²SCAN+rVV10 relaxation in VASP, 6 runs (97 to 103 atoms): 531 to 1,052 s each on 16 vCPUs (AMD EPYC).", "r²SCAN response to a field in VASP, 4 runs (97 to 103 atoms): 2,350 to 5,128 s each on 16 vCPUs (AMD EPYC, Intel Xeon).", "r²SCAN+rVV10 force constants in VASP, 4 runs (97 to 103 atoms): 511 to 2,888 s each on 16 vCPUs (AMD EPYC, Intel Xeon).", "r²SCAN+rVV10 elastic constants in VASP, 6 runs (97 to 103 atoms): 1,731 to 3,404 s each on 16 vCPUs (AMD EPYC, Intel Xeon).", "HSE06 levels in VASP, 4 runs (97 to 103 atoms): 301 to 640 s each on 16 vCPUs (AMD EPYC, Intel Xeon).", "r²SCAN optical spectrum in VASP, 4 runs (97 to 103 atoms): 939 to 1,480 s each on 16 vCPUs (AMD EPYC, Intel Xeon)."]}